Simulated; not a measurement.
{"series": "recombinative desorption, as the site's atoms change (reaction: CH₃* + H* → CH₄(g); crystal: Si; face: (001)-2×1 with rebonded SB steps; cover of the other sites: H; site: the two atoms of the upper terrace's last dimer)", "what_changes": "the site's atoms", "about": "These values are gathered from the members' own records, and the series may have further members that aren't given here. A pair of members is compared in the methods that have both. The methods disagree on it if two put it in opposite orders, each by more than any stated margin, and it's otherwise too close to tell if one is within that margin. Signs are counted likewise. A percentage is null where the mean size is within the margin. Agreement between methods doesn't show that they're right.", "quantities": [{"quantity": "the barrier from the lowest earlier minimum on the surface to the saddle, in eV", "methods_and_checks": ["Plane-wave PAW DFT on slabs in the DFT code, with no zero-point terms. A learned potential proposed the structures, r²SCAN+rVV10 converged them, and any other method is a single point on those. This sort of step missed our check against measurements. Against 6 measured barriers to the desorption of H₂ from Si, Ge and diamond, and of HCl and HBr from Ge, with zero-point terms added and the lowest of our mechanisms for each, r²SCAN+rVV10 was off by 0.33 eV on average (15% of their mean size), and too high in 4. On the same structures the error was 0.34 eV (15%) in HSE06-D3(BJ), 0.43 eV (19%) in rev-vdW-DF2, 0.49 eV (21%) in RPBE. Of 8 differences over 0.3 eV between those cases, r²SCAN+rVV10 had the right sign in 8, and was off by 0.63 eV (39%) on average. Most of the references rest on desorption peaks with an assumed prefactor, and are uncertain by about 15%. The largest misses, on diamond, are each for one mechanism. RPBE has no dispersion term, so can put a state that dispersion binds, as it does a large adsorbed molecule, far too high. The methods' agreement is therefore also counted without it. A value “on a cluster” is a hybrid's on the slab, corrected to the named method on a cluster that is cut from it, and so isn't independent of that hybrid's."], "members": [{"member": "at the two atoms of the upper terrace's last dimer (Ge–CH₃ and Ge–H)", "r²SCAN+rVV10": 2.36, "CCSD(T) on a cluster": 2.62, "HSE06-D3(BJ)": 2.41, "rev-vdW-DF2": 2.14, "RPBE": 2.18, "ωB97M-V on a cluster": 2.7}, {"member": "at the two atoms of the upper terrace's last dimer (Si–CH₃ and Ge–H)", "r²SCAN+rVV10": 2.51, "CCSD(T) on a cluster": 2.76, "HSE06-D3(BJ)": 2.54, "rev-vdW-DF2": 2.31, "RPBE": 2.34, "ωB97M-V on a cluster": 2.8}, {"member": "at the two atoms of the upper terrace's last dimer (Si–CH₃ and Si–H)", "note": "Its own record lists a doubt. In one of its states a bare dimer is flat, and the methods disagree on what that costs.", "r²SCAN+rVV10": 2.85, "CCSD(T) on a cluster": 3.09, "HSE06-D3(BJ)": 2.84, "rev-vdW-DF2": 2.69, "RPBE": 2.71, "ωB97M-V on a cluster": 3.11}], "agreement": {"margin": 0.03, "all methods but CCSD(T) on a cluster and RPBE and ωB97M-V on a cluster": {"on_each_member's_sign": {"agree": 3, "disagree": 0}, "on_each_pair's_order": {"agree": 3, "disagree": 0}}, "all methods": {"on_each_member's_sign": {"agree": 3, "disagree": 0}, "on_each_pair's_order": {"agree": 3, "disagree": 0}}, "HSE06-D3(BJ) against r²SCAN+rVV10": {"on_each_member's_sign": {"agree": 3, "disagree": 0}, "on_each_pair's_order": {"agree": 3, "disagree": 0}, "mean_difference": 0.0233, "mean_absolute_difference_as_percent_of_the_mean_size": 1.2, "mean_absolute_difference_in_changes_between_members_as_percent_of_their_mean_size": 12.2}, "rev-vdW-DF2 against r²SCAN+rVV10": {"on_each_member's_sign": {"agree": 3, "disagree": 0}, "on_each_pair's_order": {"agree": 3, "disagree": 0}, "mean_difference": -0.193, "mean_absolute_difference_as_percent_of_the_mean_size": 7.5, "mean_absolute_difference_in_changes_between_members_as_percent_of_their_mean_size": 12.2}, "CCSD(T) on a cluster against r²SCAN+rVV10": {"on_each_member's_sign": {"agree": 3, "disagree": 0}, "on_each_pair's_order": {"agree": 3, "disagree": 0}, "mean_difference": 0.25, "mean_absolute_difference_as_percent_of_the_mean_size": 9.7, "mean_absolute_difference_in_changes_between_members_as_percent_of_their_mean_size": 4.1}, "RPBE against r²SCAN+rVV10": {"on_each_member's_sign": {"agree": 3, "disagree": 0}, "on_each_pair's_order": {"agree": 3, "disagree": 0}, "mean_difference": -0.163, "mean_absolute_difference_as_percent_of_the_mean_size": 6.3, "mean_absolute_difference_in_changes_between_members_as_percent_of_their_mean_size": 8.2}, "ωB97M-V on a cluster against r²SCAN+rVV10": {"on_each_member's_sign": {"agree": 3, "disagree": 0}, "on_each_pair's_order": {"agree": 3, "disagree": 0}, "mean_difference": 0.297, "mean_absolute_difference_as_percent_of_the_mean_size": 11.5, "mean_absolute_difference_in_changes_between_members_as_percent_of_their_mean_size": 16.3}}}, {"quantity": "the largest rise on the whole way from the reactants to the products, any desorption included, in eV", "methods_and_checks": ["Plane-wave PAW DFT on slabs in the DFT code, with no zero-point terms. A learned potential proposed the structures, r²SCAN+rVV10 converged them, and any other method is a single point on those. This sort of step missed our check against measurements. Against 6 measured barriers to the desorption of H₂ from Si, Ge and diamond, and of HCl and HBr from Ge, with zero-point terms added and the lowest of our mechanisms for each, r²SCAN+rVV10 was off by 0.33 eV on average (15% of their mean size), and too high in 4. On the same structures the error was 0.34 eV (15%) in HSE06-D3(BJ), 0.43 eV (19%) in rev-vdW-DF2, 0.49 eV (21%) in RPBE. Of 8 differences over 0.3 eV between those cases, r²SCAN+rVV10 had the right sign in 8, and was off by 0.63 eV (39%) on average. Most of the references rest on desorption peaks with an assumed prefactor, and are uncertain by about 15%. The largest misses, on diamond, are each for one mechanism. RPBE has no dispersion term, so can put a state that dispersion binds, as it does a large adsorbed molecule, far too high. The methods' agreement is therefore also counted without it. A value “on a cluster” is a hybrid's on the slab, corrected to the named method on a cluster that is cut from it, and so isn't independent of that hybrid's."], "members": [{"member": "at the two atoms of the upper terrace's last dimer (Ge–CH₃ and Ge–H)", "r²SCAN+rVV10": 2.36, "CCSD(T) on a cluster": 2.62, "HSE06-D3(BJ)": 2.41, "rev-vdW-DF2": 2.14, "RPBE": 2.18, "ωB97M-V on a cluster": 2.7}, {"member": "at the two atoms of the upper terrace's last dimer (Si–CH₃ and Ge–H)", "r²SCAN+rVV10": 2.51, "CCSD(T) on a cluster": 2.76, "HSE06-D3(BJ)": 2.54, "rev-vdW-DF2": 2.31, "RPBE": 2.34, "ωB97M-V on a cluster": 2.8}, {"member": "at the two atoms of the upper terrace's last dimer (Si–CH₃ and Si–H)", "note": "Its own record lists a doubt. In one of its states a bare dimer is flat, and the methods disagree on what that costs.", "r²SCAN+rVV10": 2.85, "CCSD(T) on a cluster": 3.09, "HSE06-D3(BJ)": 2.84, "rev-vdW-DF2": 2.69, "RPBE": 2.71, "ωB97M-V on a cluster": 3.11}], "agreement": {"margin": 0.03, "all methods but CCSD(T) on a cluster and RPBE and ωB97M-V on a cluster": {"on_each_member's_sign": {"agree": 3, "disagree": 0}, "on_each_pair's_order": {"agree": 3, "disagree": 0}}, "all methods": {"on_each_member's_sign": {"agree": 3, "disagree": 0}, "on_each_pair's_order": {"agree": 3, "disagree": 0}}, "HSE06-D3(BJ) against r²SCAN+rVV10": {"on_each_member's_sign": {"agree": 3, "disagree": 0}, "on_each_pair's_order": {"agree": 3, "disagree": 0}, "mean_difference": 0.0233, "mean_absolute_difference_as_percent_of_the_mean_size": 1.2, "mean_absolute_difference_in_changes_between_members_as_percent_of_their_mean_size": 12.2}, "rev-vdW-DF2 against r²SCAN+rVV10": {"on_each_member's_sign": {"agree": 3, "disagree": 0}, "on_each_pair's_order": {"agree": 3, "disagree": 0}, "mean_difference": -0.193, "mean_absolute_difference_as_percent_of_the_mean_size": 7.5, "mean_absolute_difference_in_changes_between_members_as_percent_of_their_mean_size": 12.2}, "CCSD(T) on a cluster against r²SCAN+rVV10": {"on_each_member's_sign": {"agree": 3, "disagree": 0}, "on_each_pair's_order": {"agree": 3, "disagree": 0}, "mean_difference": 0.25, "mean_absolute_difference_as_percent_of_the_mean_size": 9.7, "mean_absolute_difference_in_changes_between_members_as_percent_of_their_mean_size": 4.1}, "RPBE against r²SCAN+rVV10": {"on_each_member's_sign": {"agree": 3, "disagree": 0}, "on_each_pair's_order": {"agree": 3, "disagree": 0}, "mean_difference": -0.163, "mean_absolute_difference_as_percent_of_the_mean_size": 6.3, "mean_absolute_difference_in_changes_between_members_as_percent_of_their_mean_size": 8.2}, "ωB97M-V on a cluster against r²SCAN+rVV10": {"on_each_member's_sign": {"agree": 3, "disagree": 0}, "on_each_pair's_order": {"agree": 3, "disagree": 0}, "mean_difference": 0.297, "mean_absolute_difference_as_percent_of_the_mean_size": 11.5, "mean_absolute_difference_in_changes_between_members_as_percent_of_their_mean_size": 16.3}}}, {"quantity": "the reaction energy, in eV", "methods_and_checks": ["Plane-wave PAW DFT on slabs in the DFT code, with no zero-point terms. A learned potential proposed the structures, r²SCAN+rVV10 converged them, and any other method is a single point on those. This sort of step missed our check against measurements. Against 6 measured barriers to the desorption of H₂ from Si, Ge and diamond, and of HCl and HBr from Ge, with zero-point terms added and the lowest of our mechanisms for each, r²SCAN+rVV10 was off by 0.33 eV on average (15% of their mean size), and too high in 4. On the same structures the error was 0.34 eV (15%) in HSE06-D3(BJ), 0.43 eV (19%) in rev-vdW-DF2, 0.49 eV (21%) in RPBE. Of 8 differences over 0.3 eV between those cases, r²SCAN+rVV10 had the right sign in 8, and was off by 0.63 eV (39%) on average. Most of the references rest on desorption peaks with an assumed prefactor, and are uncertain by about 15%. The largest misses, on diamond, are each for one mechanism. RPBE has no dispersion term, so can put a state that dispersion binds, as it does a large adsorbed molecule, far too high. The methods' agreement is therefore also counted without it. A value “on a cluster” is a hybrid's on the slab, corrected to the named method on a cluster that is cut from it, and so isn't independent of that hybrid's."], "members": [{"member": "at the two atoms of the upper terrace's last dimer (Ge–CH₃ and Ge–H)", "r²SCAN+rVV10": 1.11, "CCSD(T) on a cluster": 1.11, "HSE06-D3(BJ)": 1.11, "rev-vdW-DF2": 0.8, "RPBE": 0.52, "ωB97M-V on a cluster": 1.23}, {"member": "at the two atoms of the upper terrace's last dimer (Si–CH₃ and Ge–H)", "r²SCAN+rVV10": 1.56, "CCSD(T) on a cluster": 1.54, "HSE06-D3(BJ)": 1.56, "rev-vdW-DF2": 1.28, "RPBE": 0.99, "ωB97M-V on a cluster": 1.69}, {"member": "at the two atoms of the upper terrace's last dimer (Si–CH₃ and Si–H)", "note": "Its own record lists a doubt. In one of its states a bare dimer is flat, and the methods disagree on what that costs.", "r²SCAN+rVV10": 1.85, "HSE06-D3(BJ)": 1.85, "rev-vdW-DF2": 1.68, "RPBE": 1.43}], "agreement": {"margin": 0.03, "all methods but CCSD(T) on a cluster and RPBE and ωB97M-V on a cluster": {"on_each_member's_sign": {"agree": 3, "disagree": 0}, "on_each_pair's_order": {"agree": 3, "disagree": 0}}, "all methods": {"on_each_member's_sign": {"agree": 3, "disagree": 0}, "on_each_pair's_order": {"agree": 3, "disagree": 0}}, "HSE06-D3(BJ) against r²SCAN+rVV10": {"on_each_member's_sign": {"agree": 3, "disagree": 0}, "on_each_pair's_order": {"agree": 3, "disagree": 0}, "mean_difference": 0.0, "mean_absolute_difference_as_percent_of_the_mean_size": 0.0, "mean_absolute_difference_in_changes_between_members_as_percent_of_their_mean_size": 0.0}, "rev-vdW-DF2 against r²SCAN+rVV10": {"on_each_member's_sign": {"agree": 3, "disagree": 0}, "on_each_pair's_order": {"agree": 3, "disagree": 0}, "mean_difference": -0.253, "mean_absolute_difference_as_percent_of_the_mean_size": 16.8, "mean_absolute_difference_in_changes_between_members_as_percent_of_their_mean_size": 18.9}, "RPBE against r²SCAN+rVV10": {"on_each_member's_sign": {"agree": 3, "disagree": 0}, "on_each_pair's_order": {"agree": 3, "disagree": 0}, "mean_difference": -0.527, "mean_absolute_difference_as_percent_of_the_mean_size": 35.0, "mean_absolute_difference_in_changes_between_members_as_percent_of_their_mean_size": 23.0}, "CCSD(T) on a cluster against r²SCAN+rVV10": {"on_each_member's_sign": {"agree": 2, "disagree": 0}, "on_each_pair's_order": {"agree": 1, "disagree": 0}, "mean_difference": -0.01, "mean_absolute_difference_as_percent_of_the_mean_size": 0.7, "mean_absolute_difference_in_changes_between_members_as_percent_of_their_mean_size": 4.4}, "ωB97M-V on a cluster against r²SCAN+rVV10": {"on_each_member's_sign": {"agree": 2, "disagree": 0}, "on_each_pair's_order": {"agree": 1, "disagree": 0}, "mean_difference": 0.125, "mean_absolute_difference_as_percent_of_the_mean_size": 9.4, "mean_absolute_difference_in_changes_between_members_as_percent_of_their_mean_size": 2.2}}}]}